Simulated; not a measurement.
{"formula": "La2Rh2Ga", "space_group": "Cmce", "property": "surface energy and work function", "of": {"face": "(0 0 1)", "termination": "half a plane of Rh, with La at 1.15 Å beneath it as cut"}, "method": {"name": "r²SCAN on a slab", "program": "dft"}, "notes": ["The cut leaves half of one plane on each side, and a face that ends in a whole plane can have very different values.", "The cut breaks 19.5 La–Rh (2.92 to 3.28 Å), 13.0 La–La (3.77 to 4.03 Å), 6.5 La–Ga (3.38 Å) and 6.5 Rh–Ga (2.55 Å) bonds per nm², for the two new faces together.", "The slab is bare and stoichiometric. A learned potential (PET-OMat) chose its cut and starting positions, from which r²SCAN relaxed it."], "caution": "Some of these results are doubtful; see the notes after them.", "values": {"surface_energy_J_per_m2": null, "work_function_eV": null}, "structure": {"cell": {"a": 5.969, "b": 10.304, "c": 7.172}, "sites": [["La", "8f", 0, 0.1603, 0.4107], ["Rh", "8e", 0.25, 0.4004, 0.25], ["Ga", "4a", 0, 0, 0]], "relaxed_in": "r²SCAN", "starting_structure": "a calculated one from the Open Quantum Materials Database", "slab": {"atoms": 40, "thickness_A": 14.3, "surface_cell": {"a": 5.97, "b": 10.3, "gamma": 90.0}}}, "ground_state": {"method": "r²SCAN", "program": "dft", "energy_above_hull_meV_per_atom": 21, "magnetic_order": "none"}, "notes_on_the_results": {"notes": ["More than 3.5 Å below the face, neighbouring atoms move 0.5 Å against each other as the slab relaxes, so it may no longer be a piece of this crystal. So its figures are unreliable, and none is given as a value.", "The remaining notes are on the crystal's structure and ground state.", "Another structure of this formula, one from Alexandria in space group C2/c, lies 19 meV per atom below the crystal."], "on_the_method": {"known_error": "None applies, since it gives no value."}}, "run_times": {"this_property": ["The learned potential PET-OMat, screening and relaxations of candidate slabs, 3 runs (at most 112 atoms): from 39 s (1 face) to 6.6 min (13 faces) on 16 vCPUs (AMD EPYC), summing to 8.9 min.", "r²SCAN relaxation in a fixed cell, 6 runs (cell with vacuum): from 2.8 min (30 atoms, 42 k-points, 5 steps) to 1.7 h (60 atoms, 24 k-points, 13 steps) on 16 vCPUs, summing to 3.3 h.", "r²SCAN single point, 11 runs: from 27 s (10 atoms, 10×10×10 k-mesh) to 7.5 min (40 atoms, 60 k-points, cell with vacuum) on 16 vCPUs, summing to 28 min.", "Together these used 63 vCPU-hours.", "These runs were for 6 cuts of its faces together."]}}